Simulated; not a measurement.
{"material": "A free film of α (corundum, R-3c) Ga2O3 with (01-12) faces, 8 layers of cations thick, at its crystal's own lattice, with 1 × (H2O taken up) on each face of the cell", "series": ["A free film of a compound in the phase α (corundum, R-3c) with (01-12) faces, 8 layers of cations thick, at its crystal's own lattice, with 1 × (H2O taken up) on each face of the cell. What changes is the compound.", "A free film of α (corundum, R-3c) Ga2O3 with (01-12) faces, 8 layers of cations thick, at its crystal's own lattice, with both faces ended alike. What changes is the ending.", "A free film of α (corundum, R-3c) Ga2O3 with (01-12) faces, 8 layers of cations thick, at its crystal's own lattice, with n × (H2O taken up) on each face of the cell. What changes is the number n."], "method": "Plane-wave PAW DFT in VASP 6.6.1, with static nuclei and a 600 eV cutoff, on a neutral periodic film of Ga16O26H4 with 14 Å of vacuum and a dipole correction. It was cut from the crystal's r²SCAN+rVV10 structure (indexed on a cell of 4.991, 4.991 and 13.437 Å at 90.0°, 90.0° and 120.0°), with a face of 4.991 × 5.326 Å at 90.0°. Energies are on a 2×3 k-mesh that is shifted off Γ. Levels are on a 4×4 one with Γ, which can miss a band's edge, and so are HSE06's energies, as differences from r²SCAN+rVV10's. One-shot HSE06 is HSE06's energy and levels on r²SCAN+rVV10's orbitals, without self-consistency. There is no vibrational energy, substrate or electrode. The learned potential PET-MAD, with an electrostatic term of ours, relaxed 620 arrangements of a face on 2 cuts of the crystal, with the inside held, and then 60 whole films. It also relaxed 1 start made from the forms that like films take at another thickness or strain, in a smaller cell or in a like compound. With steps from PET-MAD, r²SCAN+rVV10 relaxed 5 structures, and this is the lowest that keeps the phase. The others ended +0.06, +1.03, +1.05 and +1.06 eV from it. No larger cell was searched, and no other phase unless this film or a like one fell into it. Every atom was free, with no symmetry. The other functionals' values are single points on that structure and on its crystal's. By our own marks, a film keeps its phase if at most a twentieth of its middle layers' bonds break, as few are new, and as vectors they lie within 0.35 Å of the crystal's on average. A bond that moves by over 1.2 Å counts as broken.", "known_errors": ["r²SCAN+rVV10's adsorption energies of water, with no vibrations, against 10 heats measured on oxides' powders: 39% off on average (our mark is 25%), and 10 are too large in size; the changes between them are 59% off (mark 50%), and 26 of 33 go the right way. This missed our marks.", "r²SCAN+rVV10's adsorption energies of water and ammonia, with no vibrations, against 6 from thermal desorption off single faces of TiO2 and MgO: 24% off on average (our mark is 25%), and 5 are too large in size; the changes between them are 40% off (mark 50%), and 6 of 6 go the right way. This met our marks.", "r²SCAN+rVV10's surface energies with water, against 7 measured on powders: 62% off on average (our mark is 25%), and 0 are too large in size; the changes between them are 92% off (mark 50%), and 13 of 17 go the right way. This missed our marks.", "The crystals' ionisation energies in HSE06, one-shot or self-consistent, against 9 from photoemission on oxides and GaN: 7% off on average (our mark is 10%), and 3 are too large in size; the changes between them are 71% off (mark 50%), and 24 of 27 go the right way. This missed our marks.", "A search with twice the effort, from another seed, found a lower form, by over 0.02 J/m², in 3 of 34 films with an ending or moved ions that keep their phase. The largest gain was 0.09 J/m², or 8% of their mean surface energy.", "The records give the forms so found, but a film with no such start may have missed as much.", "With hydrogen on the faces, the levels depend on which of several nearly tied arrangements is lowest. In 33 of our first 94 watered films with several forms, those within 0.1 eV of each other differed by over 0.5 eV in the vacuum's step, and by up to 1.9 eV, or 30% of an ionisation energy.", "In PBEsol, Quantum ESPRESSO's energies for each area differ from VASP's by 1.1% on average, in 82 of our bare films.", "On average over the 11 of our bare Ga2O3 films that had both, one-shot HSE06 differs from self-consistent HSE06 by 0.3% in the energy for each area, +0.09 eV (+1.2%) in the ionisation energy and +0.02 eV (+0.5%) in the gap."], "thickness_at_the_crystal's_density_nm": 1.45, "r²SCAN+rVV10_phase": "Of the 72 bonds that its middle has as cut, it has broken 0, and it has made 0 new. As vectors they lie 0.03 Å from the crystal's. The coordination there is 5.7. So it keeps its phase.", "energies": {"about": "The film's energy over that of its crystal and the gases, for the area of its two faces, so it's their mean. The cell takes up 2 H2O, as free molecules at 0 K.", "surface_energy_J_per_m2": {"r²SCAN+rVV10": 0.528, "r²SCAN": 0.346, "PBEsol": 0.261, "LDA": 0.292, "one-shot HSE06": 0.256, "spread_as_percent_of_the_main_value": 52}, "the_compound's_usual_phase": "β (C2/m)", "the_film's_energy_over_that_phase's_crystal_and_the_gases_meV_per_cation": {"r²SCAN+rVV10": 108.1, "r²SCAN": 100.3, "PBEsol": 78.8, "LDA": 54.4, "one-shot HSE06": 125.5}, "its_own_crystal's_part_of_that_meV_per_cation": {"r²SCAN+rVV10": -1.3, "r²SCAN": 28.6, "PBEsol": 24.7, "LDA": -6.1, "one-shot HSE06": 72.4}, "coverage": "3.76 × (H2O taken up) per nm²", "energy_of_the_change_from_the_bare_film_eV": {"for": "each (H2O taken up)", "r²SCAN+rVV10": -2.081, "r²SCAN": -1.974, "PBEsol": -1.878, "LDA": -2.167, "one-shot HSE06": -1.887, "methods_agree_on_the_sign": "yes"}}, "r²SCAN+rVV10_stress": {"about": "The film's stress beyond its crystal's, as the mean of its two faces. It's positive where a face would shrink, and x is along the cell's first axis.", "surface_stress_N_per_m": {"xy": 0.0}}, "levels_eV": {"about_the_edges": "Against the vacuum beside each face. The film's own edges are its last filled and first empty levels, wherever in the film they lie. The crystal's edges are those of the bulk, placed by the mean potential at the middle layers' cations, so they leave out surface states and confinement.", "the_film's_own_edges": {"r²SCAN+rVV10": {"top": {"ionisation_energy": 6.99, "electron_affinity": 3.88}, "bottom": {"ionisation_energy": 7.95, "electron_affinity": 4.84}, "gap": 3.11}, "one-shot HSE06": {"top": {"ionisation_energy": 7.88, "electron_affinity": 3.58}, "bottom": {"ionisation_energy": 8.84, "electron_affinity": 4.55}, "gap": 4.3}}, "the_crystal's_edges": {"r²SCAN+rVV10": {"top": {"ionisation_energy": 7.3, "electron_affinity": 3.8}, "bottom": {"ionisation_energy": 8.27, "electron_affinity": 4.77}, "gap": 3.5}, "one-shot HSE06": {"top": {"ionisation_energy": 8.08, "electron_affinity": 3.5}, "bottom": {"ionisation_energy": 9.05, "electron_affinity": 4.46}, "gap": 4.58}}, "change_in_the_crystal's_ionisation_energy_from_the_bare_film_as_the_faces'_mean": {"r²SCAN+rVV10": 0.49, "one-shot HSE06": 0.49, "methods_agree_on_the_sign": "yes"}}, "r²SCAN+rVV10_structure": {"about": "Coordinations are Hoppe's effective ones, with their weighted bond lengths. An anion's charge is Bader's, with its hydrogens'. A face's anions are those down to 1.2 Å under its outer layer of cations.", "space_group_within_0.05_A": "Pc", "its_cut_leaves_two_like_faces": true, "the_crystal": {"coordination": 5.7, "bond_A": 1.984, "bader_charge_e": 1.98, "anions": ["6 O on 4 cations at 2.00 Å, -1.32 e"]}, "layers_of_cations_from_the_top": {"coordination": [4.9, 5.7, 5.7, 5.7, 5.7, 5.7, 5.7, 3.9], "bond_A": [1.962, 1.994, 1.984, 1.982, 1.984, 1.983, 1.976, 1.854], "bader_charge_e": [1.95, 1.96, 1.98, 1.98, 1.98, 1.98, 1.97, 1.92]}, "spacings_between_them_A": [2.038, 1.563, 2.098, 1.53, 2.1, 1.52, 2.056], "their_changes_from_the_crystal's_percent": [-3.1, 2.0, -0.2, -0.2, -0.1, -0.8, -2.2], "each_face's_anions_and_any_foreign_ones_inside": {"top": ["2 O on 3 cations at 1.97 Å, -1.29 e", "2 OH on 2 cations at 2.00 Å, -0.65 e"], "bottom": ["2 O on 3 cations at 1.88 Å, -1.29 e", "2 OH on 1 cation at 1.79 Å, -0.61 e"]}, "cell_A": [[4.991, 0.0, 0.0], [0.0, 5.326, 0.0], [0.0, 0.0, 29.3]], "fractional_positions": {"O": "0.1748 0.4925 0.7618; 0.3245 0.9925 0.7618; 0.6607 0.3605 0.7277; 0.8386 0.8605 0.7277; 0.3424 0.6726 0.6763; 0.1568 0.1727 0.6763; 0.6964 0.0408 0.6396; 0.8028 0.5408 0.6396; 0.1488 0.9085 0.6016; 0.3504 0.4085 0.6016; 0.8488 0.2373 0.5530; 0.6503 0.7373 0.5530; 0.3028 0.1043 0.5152; 0.1963 0.6043 0.5152; 0.8472 0.9711 0.4779; 0.6520 0.4711 0.4779; 0.1533 0.2971 0.4289; 0.3459 0.7971 0.4289; 0.8045 0.6619 0.3919; 0.6948 0.1619 0.3919; 0.1478 0.0322 0.3531; 0.3515 0.5322 0.3531; 0.6368 0.8574 0.3057; 0.8626 0.3574 0.3057; 0.1325 0.8749 0.2493; 0.3671 0.3748 0.2492", "H": "0.0374 0.6237 0.7591; 0.4619 0.1237 0.7591; 0.2599 0.9984 0.2382; 0.2397 0.4983 0.2382", "Ga": "0.0086 0.1948 0.7359; 0.4907 0.6948 0.7359; 0.5078 0.3186 0.6664; 0.9915 0.8186 0.6664; 0.4955 0.7653 0.6130; 0.0038 0.2653 0.6130; 0.9984 0.8799 0.5414; 0.5007 0.3800 0.5414; 0.0006 0.3275 0.4892; 0.4984 0.8275 0.4892; 0.5029 0.4411 0.4175; 0.9962 0.9411 0.4175; 0.0064 0.3899 0.3657; 0.4928 0.8898 0.3657; 0.5408 0.5212 0.2955; 0.9585 0.0212 0.2955"}}, "notes_on_the_results": {"doubts": ["It lies on another cut of the crystal than the one that breaks the fewest bonds, on which it ended higher or left its phase. Like films may lie on either cut, and a difference between them can be mainly due to that.", "The bare film that its change counts from lies on another cut of the crystal, so that change includes rearranging the film from one cut to the other."]}, "run_times": ["a crystal's r²SCAN+rVV10 relaxation in VASP, with steps from PET-MAD, 2 runs (10 atoms): 616 to 629 s each on 16 vCPUs (AMD EPYC).", "a search of the faces with the learned potential PET-MAD, 7 runs (40 to 46 atoms): 86 to 193 s each on 16 vCPUs (AMD EPYC, Intel Xeon).", "a film's r²SCAN+rVV10 relaxation in VASP, with steps from PET-MAD, 6 runs (40 to 46 atoms): 487 to 1,939 s each on 16 vCPUs (AMD EPYC).", "relaxations with the learned potential PET-MAD, 5 runs (40 to 46 atoms): 20 to 40 s each on 8 vCPUs (AMD EPYC, Intel Xeon).", "a film's single points in VASP, in r²SCAN+rVV10, r²SCAN, PBEsol and the LDA, with Bader's charges by critic2, 2 runs (40 to 46 atoms): 640 to 879 s each on 16 vCPUs (AMD EPYC, Intel Xeon).", "a film's one-shot HSE06 single point in VASP, after one in r²SCAN+rVV10, 2 runs (40 to 46 atoms): 1,359 to 1,624 s each on 16 vCPUs (Intel Xeon).", "a crystal's single points in VASP, in r²SCAN+rVV10, r²SCAN, PBEsol and the LDA, with Bader's charges by critic2 (10 atoms): 284 s on 8 vCPUs (AMD EPYC).", "a crystal's one-shot HSE06 single point in VASP, after one in r²SCAN+rVV10, 3 runs (10 atoms): 357 to 472 s each on 16 vCPUs (AMD EPYC, Intel Xeon).", "a crystal's single points in VASP, in r²SCAN+rVV10, r²SCAN, PBEsol and the LDA, with Bader's charges by critic2, 2 runs (10 atoms): 281 to 400 s each on 16 vCPUs (AMD EPYC, Intel Xeon).", "a molecule's r²SCAN+rVV10 relaxation in VASP, and its single points in the other functionals (3 atoms): 457 s on 16 vCPUs (AMD EPYC)."]}